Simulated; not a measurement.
{"film": "amorphous In–Ga–Zn oxide (In:Ga:Zn = 2:3:1)", "defect": "one added H", "method": "Plane-wave PAW DFT in VASP 6.6.1, with the potentials In_d, Ga_d_GW, Zn, O and H, at 450 eV, in a periodic amorphous cell of about 72 metal atoms, made self-consistent at the one k-point (¼, ¼, ¼). Each run begins with a rough one in PBEsol, which in a charged cell gives a BRMIX warning, as it starts from neutral atoms. Every run is a single point at a structure that r²SCAN relaxed in our DFT code, in a cell that a learned potential had quenched. A defect's structure is a minimum from a search about one site. It needn't be the lowest there, nor its charge the stable one. The cell has one defect for about 100 O, and a uniform background cancels any charge. Its O are matched to the perfect film's by the least movement, which also names any vacant site, and a distance from the defect is from the nearest of that site and its H. r²SCAN and LAK are meta-GGAs, and HSE06 is a screened hybrid. A shift is a core electron's binding energy, as XPS sees it, less its element's mean in the perfect cell. An initial-state shift has no hole, and is that of the depth of r²SCAN's 1s level, for the metals too. A shift with the hole comes from the cost in total energy of taking an electron from one atom's O 1s, In 3d, Ga 2p or Zn 2p shell and out of the cell, while the valence electrons relax, without spin, and the atoms and the other core electrons are held. That cost less the 1s level's depth is set against its mean over eight O, or two atoms of that metal, drawn at random from the perfect cell, and the difference is added to the initial-state shift. A defect's cell is aligned with the perfect one on the levels of the half of the atoms that lie furthest from the defect. The atoms described are any hydroxyl's O, the nearest metal to any H on metal and, where electrons are trapped, the nearby metal or pair of metals whose spheres gain most s electrons in r²SCAN. Beside an H, those must also match the metals that hold the electrons in our DFT code. If that leaves no O or no metal, the most changed one is added, which is that within 4 Å whose 1s level the defect moves most, up or down. In, Ga and Zn count as bonded to O within 2.65, 2.35 and 2.5 Å, and to H within 2.45, 2.2 and 2.25, and H to O within 1.3.", "film's_making": "The film is modelled by 8 cubic, periodic and stoichiometric cells of 174 atoms, with no surface and no hydrogen of their own. A learned potential cooled each from a melt, at 10 K/ps from 1,900 to 700 K, at no pressure. r²SCAN relaxed the cells to zero pressure, though a cube keeps a shear stress of about 1 GPa, and aged them: it put a vacancy (neutral, and +2) or a proton at each O, or a hydride beside each metal atom, relaxed, undid that and relaxed again, and kept any form that was over 0.04 eV lower with no O–O or metal–metal bond. A wider search can still find lower ones. A sputtered or ALD film isn't made so, and its structure may differ.", "known_errors": "An initial-state shift can have the wrong sign beside a defect: in our first 450 or so defects, r²SCAN's hole added 0.4 to 1.0 eV at a hydroxyl, and took 0.3 to 1.0 eV from a metal with trapped electrons, 0.2 ± 0.1 from a hydride's metal and 0.1 ± 0.2 from an O beside a vacancy. Beside a charged defect that was alone, with no free carriers, the shifts would be roughly 0.2 eV higher for each positive charge and lower for each negative one, which can be 100% of them, and that isn't added. The few drawn atoms leave the zero of the shifts with a hole unsure by about 0.04 eV, or 8% of a shift of 0.5 eV. In five defects' cells, a cutoff of 600 eV or four k-points moved r²SCAN's shifts by at most 0.01 eV, or 2% of their mean size. Between gases, such shifts were within about 5% of those of PySCF with all electrons, though each metal had only two or three gases. No larger cell was tried, and no second code has repeated a film.", "lab_check": "Against hydroxyls' measured O 1s shifts in eight crystalline hydroxides and oxyhydroxides, r²SCAN's were 14% (0.16 eV) off on average, mostly too small, which passes our bar of 25%. LAK's and HSE06's were 12% off. In amorphous InGaZnO₄, ZnGa₂O₄ and ZnAl₂O₄, seven separations of O 1s from a metal's line, less the same in that metal's own oxide, were 92% (0.23 eV) off in r²SCAN, which misses that bar, though the sources themselves scatter by 0.1 to 0.3 eV. The shifts of metal–metal bonds in GaSe and InSe had the right sign and were 33% too small, but are too few for a test. No shift at a vacancy or a hydride was checked.", "series": "XPS shifts: added H atoms in amorphous In–Ga–Zn oxide (In:Ga:Zn = 2:3:1)", "cell": {"name": "cell 7, site 160", "atoms_with_no_defect": "In24 Ga36 Zn12 O102", "side_Å": 12.98, "film's_density_g/cm³": 5.81}, "charge": "−1", "hydrogen_is": "H on metal", "atoms_within_4_Å_of_the_defect_or_described_below,_by_their_numbers_in_this_cell,_xyz_in_Å": "H 174: 0.00 0.00 0.00; In 18: 0.48 1.53 -0.80; In 22: -1.18 -1.47 -0.84; O 158: 0.11 -2.36 0.71; O 77: -2.52 -0.62 0.47; Ga 48: 1.56 -1.56 1.52; O 82: 0.38 -1.35 -2.34; Ga 59: 0.30 1.32 2.48; O 76: 1.61 0.05 2.36; O 139: 2.47 0.77 -1.28; O 113: 0.72 2.58 1.10; O 141: -1.45 2.31 -1.11; O 140: -1.51 1.30 2.31; In 16: 2.44 -1.30 -1.57; O 160: 0.64 1.60 -2.99; O 137: -2.24 -0.48 -2.63; O 85: 2.97 -1.87 0.39; In 15: -2.56 2.33 0.82; In 21: -2.48 -0.65 2.56", "about_this_form": ["This form is a minimum in r²SCAN, but not in HSE06. Relaxing it in HSE06 in our DFT code led to another structure, with a move of 0.5 Å. All values here, HSE06's included, are at r²SCAN's structure.", "This form came from a search for H on metal, which usually isn't the lowest at this charge: in r²SCAN a hydroxyl beside a metal–metal bond is often lower.", "The film doesn't go back once this defect is undone, so its changes include a lasting rearrangement."], "atoms": [{"line": "O 1s of atom 76", "is": "the most changed O within 4 Å", "neighbours_(and_how_many_O_each_metal_has)": "Ga at 1.82 Å (4 O), Ga at 1.82 Å (4 O), Zn at 2.15 Å (5 O)", "from_the_defect_Å": 2.85, "in_the_perfect_film": "Ga at 1.80 Å (4 O), Ga at 1.85 Å (4 O), Zn at 1.96 Å (4 O)", "moved_from_there_Å": 0.26, "initial-state_shift_in_r²SCAN_eV": -0.02, "of_which_the_change_from_the_perfect_film_eV": -0.23, "shift_with_the_hole_eV": {"r²SCAN": 0.11, "LAK": 0.12, "HSE06": 0.11}}, {"line": "In 3d of atom 18", "is": "the nearest metal to an H on metal", "neighbours": "O at 2.11, 2.18, 2.18 and 2.20 Å; H at 1.79 Å; nearest metal Ga at 2.82 Å", "from_the_defect_Å": 1.79, "in_the_perfect_film": "O at 2.09, 2.14, 2.16, 2.17 and 2.23 Å; nearest metal Ga at 2.83 Å", "moved_from_there_Å": 0.14, "initial-state_shift_in_r²SCAN_eV": 0.54, "of_which_the_change_from_the_perfect_film_eV": -0.01, "shift_with_the_hole_eV": {"r²SCAN": 0.33, "LAK": 0.32, "HSE06": 0.36}}], "other_atoms_within_4_Å": {"columns": "the atom (and its neighbours), its distance from the defect in Å, its initial-state shift in r²SCAN, and the change in that from the perfect film, in eV", "rows": ["In 22 (5 O and 1 H, was 6 O) 2.06 0.12 -0.11", "O 158 (InGa2, was In2Ga) 2.47 0.23 -0.12", "O 77 (In2Zn) 2.64 -0.35 -0.23", "Ga 48 (4 O) 2.68 -0.15 -0.15", "O 82 (In4) 2.73 0.32 0.17", "Ga 59 (4 O) 2.83 0.17 -0.13", "O 139 (In2Ga) 2.88 0.01 0.02", "O 113 (InGa2Zn) 2.90 0.66 -0.01", "O 141 (In3Zn) 2.94 0.11 0.01", "O 140 (In2Ga) 3.05 0.06 -0.03", "In 16 (5 O) 3.18 0.23 0.05", "O 160 (In2GaZn) 3.45 0.04 0.14", "O 137 (In4) 3.49 0.16 0.10", "O 85 (InGa2) 3.53 0.29 0.01", "In 15 (5 O) 3.56 0.26 0.13", "In 21 (5 O, was 6 O) 3.63 -0.32 -0.06"]}, "initial-state_shifts_in_r²SCAN_of_the_cell's_102_O": {"mean_change_from_the_perfect_film_of_the_11_within_4_Å_eV": -0.02, "greatest_eV": {"here": 0.71, "at_the_same_sites_in_the_perfect_film": 0.7}, "number_over_+0.8_eV": {"here": 0, "at_the_same_sites_in_the_perfect_film": 0}}, "rough_addition_to_the_shifts_beside_the_defect_if_it_were_alone,_with_no_background_or_free_carriers,_as_a_point_charge_in_the_film's_calculated_static_permittivity_eV": -0.2, "mean_seconds_for_one_hole_on_16_vCPUs,_with_the_last_two_starting_from_r²SCAN's_orbitals": {"the start in PBEsol": 414, "r²SCAN": 681, "LAK": 862, "HSE06": 3730}, "run_times": ["r²SCAN ground state, with core levels and field gradients, in VASP, 2 runs (174 to 175 atoms): 487 to 748 s each on 16 vCPUs (AMD EPYC, Intel Xeon).", "single points with a core hole in r²SCAN, then LAK, then HSE06, in VASP, 2 runs (175 atoms): 4,991 to 6,387 s each on 16 vCPUs (AMD EPYC, Intel Xeon).", "LAK ground state, with core levels and field gradients, in VASP (175 atoms): 1,049 s on 16 vCPUs (AMD EPYC).", "HSE06 ground state, with core levels and field gradients, in VASP (175 atoms): 4,325 s on 16 vCPUs (Intel Xeon)."]}